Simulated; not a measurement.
{"conductor": "Cu (fcc)", "boundary": "Σ3 (111)[1-10] symmetric tilt boundary (the coherent twin)", "disorientation_deg": 60.0, "guest": "F", "series": ["The resistance that guests add to the Σ3 (111)[1-10] symmetric tilt boundary of Cu (fcc)", "The resistance that F adds to conductors' grain boundaries"], "method": "Landauer transmission at zero bias between two semi-infinite perfect crystals, from plane-wave PAW DFT in our DFT code, in r²SCAN, PBEsol and LAK (the meta-GGA of Lebeda, Aschebrock and Kümmel), all on one structure. The junction's potential comes from a slab of 69 atoms, with about 15 Å or more of each crystal, k-points that span 38 Å or more, a Gaussian smearing of 0.1 eV and no search for lower electronic states. Each crystal's potential comes from a bulk run of its own. The plane waves fade out smoothly around 570 eV in r²SCAN, 510 eV in PBEsol and 570 eV in LAK. The conductance per area, G, is averaged over the electrons' energies at 300 K, with the atoms at rest, and is summed over 400 inequivalent k-points in r²SCAN, which the program refined. With G₁ and G₂ the perfect crystals' ballistic conductances, the specific resistance is 1/G − (1/G₁ + 1/G₂)/2, a formula that takes the arriving electrons' directions to be randomised. 1 fΩ m² is 10⁻¹⁵ Ω m². Those sizes and methods are of the cell with 6.02 guests per nm². The clean boundary has the same cutoffs, in its own repeat.", "structure_found_by": "The clean boundary is flat, ordered and at 0 K. 3,379 trials on interatomic potentials, ranked by the learned potential PET-MAD, proposed its forms. r²SCAN relaxed the best in a periodic bicrystal, whose boundaries are about 12 Å apart, and this is the lowest that ended soundly, or the simplest that ties with it. It was then set between two perfect crystals at r²SCAN's lattice, which were held at the offset of that bicrystal's grains, and r²SCAN relaxed the 19 Å between them again, in a slab with about 7 Å or more of each. At 1.51 guests per nm², a learned potential proposed the guest's sites, r²SCAN relaxed 8 of them, and the lowest sound one was taken. Each denser cell starts from that site in a smaller repeat, with no new search, so it needn't be the lowest form at its coverage, and whether it would form wasn't calculated. Every cell was relaxed as a bicrystal with guests at one of its two boundaries, whose grains could part and slide, and then between perfect crystals as the clean one was. The guests are an ordered array, and not a random one. The dilute guest had no moment over 0.1 μB, so no cell has spin.", "tests": "On 15 ordered grain boundaries in 11 conductors, 25 Å of each crystal in the slab changed the resistance by at most 0.5%. Relaxing a region about 10 Å thicker around each of those boundaries changed its resistance by at most 2%. As a second code, SIESTA with TBtrans repeated 200 of our smaller ordered boundaries in PBEsol, on the same structures and by the same formula. Of those, 95 had a guest, and 183 were drawn at random. It gave no result on 2 more. Our DFT code's whole resistance differed from SIESTA's by a median 1.3%, and by at most 20%. In seven null tests, in which the guest was the host's own atom in a shaken supercell, the resistance came within 1.5% of the clean boundary's, and our margin for a real change is twice that. Without the refined run, what the guests add in the main method moved by a median 0.2% of the clean boundary's resistance, and by at most 3%, in 51 cells of 19 cases. A null test at copper's coherent twin was then 3.6% off, so without that run the margin is 7% at a boundary that reflects under a tenth.", "lab_check": "We found no usable measurement of what a known amount of an impurity adds to a boundary's resistance. On elemental metals' clean boundaries this method missed its lab check, as in earlier studies, since real polycrystals resisted up to several times as much.", "the_dilute_site": {"about": "In r²SCAN, PBEsol and RPBE, on r²SCAN's structures, scaled to each method's lattice, at a fixed length and at 0 K. A negative energy favours the boundary over the guest's lowest site in the bulk. In 20 tests, twice the area moved such an energy by about 0.04 eV on average (3 to 6% of the mean size), and by 0.2 eV at most. The lab check above isn't of these energies.", "sort": "in place of Cu", "distance_from_the_boundary's_plane_A": 1.84, "segregation_energy_eV": {"r²SCAN": 0.0, "PBEsol": 0.0, "RPBE": 0.0}}, "by_coverage": [{"guests_per_nm2": 1.51, "guests'_spacing_along_their_rows_and_between_those_A": [8.8, 7.6], "doubts": ["Some of these results are doubtful; see the notes after them."], "results": {"r²SCAN": {"specific_resistance_fOhm_m2": 0.183, "conductance_per_fOhm_m2": 0.9263, "perfect_crystal's_ballistic_conductance_per_fOhm_m2": 1.12, "percent_of_channels_reflected": 17.0, "program's_estimate_of_the_k_sum's_error_in_the_conductance_percent": 0.4}, "PBEsol": {"specific_resistance_fOhm_m2": 0.179, "conductance_per_fOhm_m2": 0.9286, "perfect_crystal's_ballistic_conductance_per_fOhm_m2": 1.11, "percent_of_channels_reflected": 16.7, "program's_estimate_of_the_k_sum's_error_in_the_conductance_percent": 0.4}, "LAK": {"specific_resistance_fOhm_m2": 0.187, "conductance_per_fOhm_m2": 0.9226, "perfect_crystal's_ballistic_conductance_per_fOhm_m2": 1.11, "percent_of_channels_reflected": 17.2, "program's_estimate_of_the_k_sum's_error_in_the_conductance_percent": 0.3}}, "clean_boundary's_specific_resistance_fOhm_m2": {"r²SCAN": 0.0251, "PBEsol": 0.0267, "LAK": 0.0257}, "added_resistance_fOhm_m2": {"r²SCAN": 0.158, "PBEsol": 0.153, "LAK": 0.161}, "added_as_percent_of_the_clean": {"r²SCAN": 629, "PBEsol": 573, "LAK": 628}, "agreement": "All 3 methods with a value have it raise the resistance, by 573% to 629%.", "in_r²SCAN": {"guest's_neighbours_within_1.25_times_its_shortest_bonds_A": {"Cu": [2.29, 2.29, 2.32, 2.32, 2.56, 2.59, 2.59, 2.63, 2.82, 2.83]}, "widening_over_the_clean_boundary_A": 0.02, "grains'_slide_from_the_start_A": 0.0, "largest_change_in_a_distance_under_3.5_A_from_the_start_A": 0.01, "guest's_Bader_charge_e": -0.75}, "notes_on_the_results": {"doubts": ["In r²SCAN and PBEsol and LAK this cell or the clean one lacks the second, refined self-consistent run, so their difference is less sure."]}}, {"guests_per_nm2": 3.01, "guests'_spacing_along_their_rows_and_between_those_A": [5.1, 6.6], "doubts": ["Some of these results are doubtful; see the notes after them."], "results": {"r²SCAN": {"specific_resistance_fOhm_m2": 0.351, "conductance_per_fOhm_m2": 0.8018, "perfect_crystal's_ballistic_conductance_per_fOhm_m2": 1.12, "percent_of_channels_reflected": 28.1, "program's_estimate_of_the_k_sum's_error_in_the_conductance_percent": 0.3}, "PBEsol": {"specific_resistance_fOhm_m2": 0.342, "conductance_per_fOhm_m2": 0.8071, "perfect_crystal's_ballistic_conductance_per_fOhm_m2": 1.11, "percent_of_channels_reflected": 27.6, "program's_estimate_of_the_k_sum's_error_in_the_conductance_percent": 0.3}, "LAK": {"specific_resistance_fOhm_m2": 0.357, "conductance_per_fOhm_m2": 0.7971, "perfect_crystal's_ballistic_conductance_per_fOhm_m2": 1.11, "percent_of_channels_reflected": 28.5, "program's_estimate_of_the_k_sum's_error_in_the_conductance_percent": 0.3}}, "clean_boundary's_specific_resistance_fOhm_m2": {"r²SCAN": 0.0251, "PBEsol": 0.0267, "LAK": 0.0257}, "added_resistance_fOhm_m2": {"r²SCAN": 0.325, "PBEsol": 0.315, "LAK": 0.332}, "added_as_percent_of_the_clean": {"r²SCAN": 1295, "PBEsol": 1181, "LAK": 1292}, "agreement": "All 3 methods with a value have it raise the resistance, by 1181% to 1295%.", "in_r²SCAN": {"guest's_neighbours_within_1.25_times_its_shortest_bonds_A": {"Cu": [2.23, 2.27, 2.32, 2.47, 2.54, 2.54, 2.58, 2.65, 2.66]}, "widening_over_the_clean_boundary_A": 0.03, "grains'_slide_from_the_start_A": 0.01, "largest_change_in_a_distance_under_3.5_A_from_the_start_A": 0.29, "guest's_Bader_charge_e": -0.75}, "notes_on_the_results": {"doubts": ["In r²SCAN and PBEsol and LAK this cell or the clean one lacks the second, refined self-consistent run, so their difference is less sure."]}}, {"guests_per_nm2": 6.02, "guests'_spacing_along_their_rows_and_between_those_A": [4.4, 3.8], "doubts": ["Some of these results are doubtful; see the notes after them."], "results": {"r²SCAN": {"specific_resistance_fOhm_m2": 1.2, "conductance_per_fOhm_m2": 0.4765, "perfect_crystal's_ballistic_conductance_per_fOhm_m2": 1.11, "percent_of_channels_reflected": 57.3, "program's_estimate_of_the_k_sum's_error_in_the_conductance_percent": 0.5}, "PBEsol": {"specific_resistance_fOhm_m2": 1.17, "conductance_per_fOhm_m2": 0.4846, "perfect_crystal's_ballistic_conductance_per_fOhm_m2": 1.11, "percent_of_channels_reflected": 56.5, "program's_estimate_of_the_k_sum's_error_in_the_conductance_percent": 0.5}, "LAK": {"specific_resistance_fOhm_m2": 1.25, "conductance_per_fOhm_m2": 0.4663, "perfect_crystal's_ballistic_conductance_per_fOhm_m2": 1.12, "percent_of_channels_reflected": 58.2, "program's_estimate_of_the_k_sum's_error_in_the_conductance_percent": 0.5}}, "clean_boundary's_specific_resistance_fOhm_m2": {"r²SCAN": 0.0251, "PBEsol": 0.0267, "LAK": 0.0257}, "added_resistance_fOhm_m2": {"r²SCAN": 1.18, "PBEsol": 1.14, "LAK": 1.22}, "added_as_percent_of_the_clean": {"r²SCAN": 4683, "PBEsol": 4271, "LAK": 4762}, "agreement": "All 3 methods with a value have it raise the resistance, by 4271% to 4762%.", "in_r²SCAN": {"guest's_neighbours_within_1.25_times_its_shortest_bonds_A": {"Cu": [2.28, 2.28, 2.28, 2.56, 2.56, 2.56, 2.56, 2.56, 2.56, 2.85, 2.85, 2.85]}, "widening_over_the_clean_boundary_A": 0.03, "grains'_slide_from_the_start_A": 0.01, "largest_change_in_a_distance_under_3.5_A_from_the_start_A": 0.33, "guest's_Bader_charge_e": -0.75}, "notes_on_the_results": {"doubts": ["In r²SCAN and PBEsol and LAK this cell or the clean one lacks the second, refined self-consistent run, so their difference is less sure."]}}], "the_boundary": {"about": "In r²SCAN, for the clean boundary in the periodic bicrystal. A bond joins atoms within 3.05 Å. An atom is disturbed if its neighbours lie, as a root mean square, over a tenth of the shortest bond from their places in either grain. So small an energy is sensitive to the k-points. ", "lattice_constants_A": [3.576, 3.576, 3.576], "energy_J_m2": 0.024, "excess_volume_A3_per_A2": 0.0, "repeat's_area_A2": 5.5, "the_boundary's_plane_is": "a mirror", "disturbed_atoms_per_nm2": 18.1, "net_bonds_missing_per_nm2": 0.0, "shortest_distances_A": {"bicrystal": {"Cu–Cu": 2.53}, "bulk": {"Cu–Cu": 2.53}}}, "structure_at_6.02_guests_per_nm2": {"guest's_place_among_the_atoms_between_counted_from_0": 11, "repeat_in_the_plane_A": [[3.7926, 2.1896, 0.0], [-3.7926, 2.1896, 0.0]], "lower_crystal": {"fills_the_heights_below_A": 3.092, "vectors_A": [[1.2642, -2.1896, 0.0], [2.5284, 0.0, 0.0], [1.2642, -0.7299, 2.0644]], "atoms_A": [["Cu", -0.018, 2.203, 6.188]]}, "atoms_between_A": [["Cu", -1.281, 2.932, 4.12], ["Cu", 1.247, 2.932, 4.127], ["Cu", -0.017, 0.742, 4.127], ["Cu", -0.023, 2.205, 6.186], ["Cu", -2.538, 2.205, 6.186], ["Cu", 2.512, 2.194, 6.186], ["Cu", -0.008, 3.665, 8.247], ["Cu", 1.242, 1.475, 8.247], ["Cu", -1.279, 1.463, 8.247], ["Cu", 1.249, 2.931, 10.291], ["Cu", -0.015, 0.741, 10.291], ["F", -1.278, 2.93, 10.692], ["Cu", -2.571, 2.184, 12.421], ["Cu", 2.514, 2.234, 12.421], ["Cu", 0.014, 2.184, 12.421], ["Cu", 1.25, 2.931, 14.469], ["Cu", -0.014, 0.741, 14.469], ["Cu", -1.279, 2.931, 14.48], ["Cu", -0.013, 3.662, 16.535], ["Cu", 1.248, 1.472, 16.535], ["Cu", -1.279, 1.469, 16.535], ["Cu", -0.018, 2.203, 18.6], ["Cu", -2.541, 2.203, 18.6], ["Cu", 2.513, 2.198, 18.6], ["Cu", -1.28, 2.931, 20.667], ["Cu", -0.016, 0.742, 20.66], ["Cu", 1.248, 2.931, 20.66]], "upper_crystal": {"fills_the_heights_above_A": 21.696, "vectors_A": [[-1.2642, 2.1896, 0.0], [-2.5284, 0.0, 0.0], [-1.2642, 0.7299, 2.0644]], "atoms_A": [["Cu", -0.016, 2.202, 18.599]]}}, "notes_on_the_results": {"doubts": ["In r²SCAN the guest hardly binds to this boundary, if at all, so it wouldn't gather there. Its site lies 1.8 Å from the plane."]}, "run_times": ["r²SCAN relaxation between two leads, in our DFT code, 2 runs (15 to 45 atoms): 8 to 112 s each on 16 vCPUs (AMD EPYC).", "r²SCAN relaxation of a bicrystal and its third vector, in our DFT code, 2 runs (144 atoms): 13 to 15 s each on one H200.", "r²SCAN relaxation between two leads, in our DFT code, 2 runs (90 to 180 atoms): 21 to 41 s each on one H200.", "r²SCAN transmission in our DFT code (276 atoms): 367 s on one H200.", "PBEsol transmission in our DFT code (276 atoms): 233 s on one H200.", "LAK transmission in our DFT code (276 atoms): 381 s on one H200.", "r²SCAN transmission in our DFT code, 2 runs (23 to 69 atoms): 165 to 435 s each on 16 vCPUs (AMD EPYC, Intel Xeon).", "PBEsol transmission in our DFT code, 2 runs (23 to 69 atoms): 45 to 343 s each on 16 vCPUs (AMD EPYC).", "LAK transmission in our DFT code, 2 runs (23 to 69 atoms): 79 to 448 s each on 16 vCPUs (AMD EPYC, Intel Xeon).", "r²SCAN relaxation of a bicrystal and its third vector, in our DFT code, 4 runs (36 to 72 atoms): 13 to 198 s each on 16 vCPUs (AMD EPYC).", "r²SCAN transmission in our DFT code (138 atoms): 2,592 s on 32 vCPUs (Intel Xeon).", "PBEsol transmission in our DFT code (138 atoms): 1,728 s on 32 vCPUs (Intel Xeon).", "LAK transmission in our DFT code (138 atoms): 2,468 s on 32 vCPUs (Intel Xeon)."]}